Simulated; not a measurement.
{"material": "amorphous In₆₁Sn₃₉ oxide", "family": "amorphous oxide semiconductors", "design": {"base": "Sn", "second": "In", "second_percent": 61, "third": null, "third_percent": 0, "fourth": null, "fourth_percent": 0}, "nominal_atomic_percent": {"In": 22.63, "O": 62.89, "Sn": 14.47}, "method": "One cell of this glass, which learned potentials quenched from the melt and DFT then relaxed. One cell's values scatter about the glass's. Springs kept the hot anions from pairing. So fast a quench leaves more disorder than a real glass has, and the composition may really crystallise or unmix. VASP then calculated the cells in r²SCAN+rVV10 at one k-point, without spin. A cell counts as relaxed if no force is over 0.15 eV/Å. A learned potential proposes how the ions follow a strain or a field, and directions in which it slides are pinned. That can leave one cell's modulus a fifth too high. The moduli are Voigt's averages, an upper bound. Neighbours are counted within 1.32 times the cation's usual distance to its three nearest anions, and their means are over the cations. The mean bond length averages each kind of bond's median. The formation energy is from the elements' crystals and molecules, whose runs had their own cutoff and k-meshes, with no correction. The electrons' responses are plain r²SCAN's. ε∞ is from our DFT code, by perturbation theory on a 3×3×3 mesh, with the cells as VASP had relaxed them. The ions' part of κ is VASP's, with Born charges from a finite field at one k-point. The spectrum is VASP's, of independent electrons on a 3×3×3 mesh, with the empty bands raised by HSE06's shift. Tauc's line is fitted where α is 30,000 to 200,000 per cm, and no gap is given where it ends well below the cells' lowest transitions. The index is at 633 nm, from our DFT code's ε∞, with that spectrum's dispersion.", "check_against_measurements": {"summary": "Against measurements on dense films and bulk glasses of oxides and oxynitrides, this method's mean error, and its root-mean-square error in a change, were: density 1% low and 5% (45 cases); Young's modulus 18% low and 21% (29 cases); index 1% high and 3% (34 cases); dielectric constant κ 3% low and 37% (76 cases); Tauc gap 13% low and 23% (31 cases, and 1 with no value). Over amorphous materials of all sorts, they were 1% high and 2% for 50 bond lengths, and 1% high and 13% for 53 coordination numbers. No formation energy or thermal conductivity was compared. Those cases had ε∞ from VASP's finite field at one k-point, so the index and κ with our DFT code's ε∞ haven't been compared with measurements.", "properties": {"density": {"bar": "met", "least_change_taken_as_resolved": "12%"}, "Young's modulus": {"bar": "missed, with an error in a change of 21% (23% among films), against a bar of 11% and 64% for predicting no change", "least_change_taken_as_resolved": "26%"}, "refractive index": {"bar": "missed, with an error in a change of 4.1% among films, against a bar of 3.5% and 19% for predicting no change", "least_change_taken_as_resolved": "7%"}, "dielectric constant κ": {"bar": "missed, with an error in a change of 37% (45% among films), against a bar of 15% and 90% for predicting no change", "least_change_taken_as_resolved": "57%"}, "mean bond length": {"bar": "missed, with an error in a change of 2.7% among films, against a bar of 2% and 22% for predicting no change", "least_change_taken_as_resolved": "4%"}, "mean coordination number": {"bar": "missed, with an error in a change of 13% (15% among films), against a bar of 10% and 69% for predicting no change", "least_change_taken_as_resolved": "17%"}}}, "atoms_in_the_cell": {"In": 22, "O": 61, "Sn": 14}, "density_g_per_cm3": 6.885, "youngs_modulus_gpa": 136.043, "mean_coordination": 5.778, "mean_bond_length_angstrom": 2.123, "formation_energy_ev_per_atom": -1.801, "static_dielectric_constant": 15.742, "refractive_index": 2.188, "bulk_modulus_gpa": 132.675, "shear_modulus_gpa": 51.178, "electronic_dielectric_constant": 4.484, "hse06_gap_between_levels_at_gamma_ev": 2.115, "failures": [], "structure_from_the_learned_potential": {"cubic_cell_side_angstrom": 10.767, "positions_angstrom": {"In": [[2.342, 3.252, 3.31], [1.691, 7.726, 4.617], [1.493, 9.776, 8.604], [7.681, 10.501, 2.576], [7.228, 2.246, 10.564], [1.527, 2.729, 9.933], [9.588, 4.969, 9.697], [8.804, 2.532, 4.813], [4.322, 4.252, 0.643], [9.335, 7.423, 7.968], [5.455, 2.395, 3.152], [3.908, 4.561, 6.009], [7.458, 5.113, 1.897], [9.409, 5.737, 4.34], [0.646, 0.092, 3.203], [2.204, 1.648, 6.231], [3.918, 10.481, 3.825], [4.021, 0.491, 0.816], [9.024, 8.073, 1.02], [4.071, 9.192, 6.816], [1.082, 5.671, 1.552], [2.605, 6.274, 9.072]], "O": [[3.068, 5.104, 2.185], [8.552, 1.283, 1.12], [5.956, 3.055, 9.073], [10.721, 8.929, 7.435], [3.816, 2.697, 7.175], [4.744, 4.197, 4.043], [2.932, 4.297, 9.951], [0.227, 9.345, 4.558], [4.064, 7.889, 2.224], [3.042, 0.16, 7.606], [5.668, 5.985, 1.433], [8.513, 3.965, 3.256], [6.11, 3.333, 1.338], [7.246, 1.375, 3.856], [2.484, 5.428, 7.255], [0.451, 6.223, 5.209], [4.701, 1.389, 4.914], [8.078, 9.127, 7.338], [0.979, 9.568, 10.645], [5.408, 0.248, 2.355], [7.66, 5.75, 8.5], [0.79, 3.031, 7.861], [9.712, 4.09, 5.801], [1.212, 7.556, 2.542], [8.857, 3.448, 8.373], [2.006, 3.642, 5.35], [0.213, 0.787, 6.438], [5.516, 5.168, 7.186], [7.049, 8.695, 1.586], [5.821, 0.157, 7.548], [3.905, 9.251, 0.047], [3.423, 6.47, 4.882], [8.523, 6.943, 5.868], [8.222, 9.492, 4.498], [5.83, 0.562, 10.119], [9.342, 6.969, 10.112], [0.469, 4.137, 2.833], [6.399, 6.701, 3.953], [2.466, 10.266, 2.183], [8.524, 0.844, 6.251], [6.932, 2.846, 6.016], [2.176, 1.236, 4.142], [6.398, 8.368, 9.587], [8.521, 3.917, 0.465], [8.81, 9.603, 10.205], [3.197, 1.469, 9.978], [8.285, 1.092, 8.989], [9.805, 9.857, 1.948], [0.522, 1.615, 1.023], [5.641, 7.842, 6.858], [10.06, 1.657, 3.432], [9.146, 6.388, 2.29], [4.642, 6.477, 9.928], [2.84, 8.218, 8.203], [0.293, 4.147, 0.181], [2.896, 9.312, 5.144], [0.27, 0.877, 9.234], [5.664, 9.699, 5.105], [1.752, 6.919, 0.036], [10.708, 5.83, 8.124], [3.641, 2.417, 1.864]], "Sn": [[9.906, 2.947, 1.816], [6.463, 0.776, 5.688], [9.86, 1.773, 7.825], [7.055, 3.961, 7.623], [10.157, 0.122, 0.173], [2.279, 8.539, 1.118], [4.588, 1.51, 8.547], [7.262, 10.122, 8.974], [4.543, 6.174, 3.296], [5.394, 7.973, 0.631], [9.702, 9.889, 5.958], [0.721, 4.74, 6.599], [6.959, 8.075, 5.286], [5.915, 6.728, 8.438]]}}, "structure_relaxed_by_dft": {"cubic_cell_side_angstrom": 10.759, "positions_angstrom": {"In": [[2.328, 3.232, 3.296], [1.686, 7.716, 4.621], [1.5, 9.771, 8.605], [7.673, 10.49, 2.58], [7.22, 2.247, 10.558], [1.523, 2.723, 9.925], [9.593, 4.963, 9.698], [8.787, 2.531, 4.808], [4.314, 4.26, 0.628], [9.328, 7.42, 7.972], [5.453, 2.397, 3.136], [3.907, 4.552, 5.994], [7.456, 5.107, 1.894], [9.396, 5.728, 4.345], [0.645, 0.089, 3.193], [2.207, 1.637, 6.213], [3.924, 10.462, 3.813], [4.019, 0.494, 0.81], [9.027, 8.064, 1.027], [4.069, 9.186, 6.812], [1.069, 5.674, 1.568], [2.591, 6.262, 9.058]], "O": [[3.063, 5.098, 2.181], [8.546, 1.282, 1.118], [5.944, 3.057, 9.067], [10.718, 8.922, 7.435], [3.817, 2.692, 7.161], [4.773, 4.203, 4.032], [2.93, 4.281, 9.926], [0.238, 9.341, 4.566], [4.064, 7.891, 2.231], [3.04, 0.159, 7.595], [5.674, 5.989, 1.423], [8.497, 3.958, 3.257], [6.106, 3.338, 1.328], [7.237, 1.373, 3.854], [2.488, 5.425, 7.239], [0.451, 6.208, 5.2], [4.686, 1.397, 4.9], [8.069, 9.123, 7.332], [0.97, 9.555, 10.64], [5.412, 0.242, 2.345], [7.645, 5.758, 8.511], [0.782, 3.028, 7.856], [9.697, 4.083, 5.804], [1.2, 7.561, 2.545], [8.847, 3.451, 8.373], [2.005, 3.634, 5.337], [0.215, 0.785, 6.437], [5.507, 5.166, 7.178], [7.045, 8.693, 1.573], [5.813, 0.162, 7.541], [3.9, 9.244, 0.039], [3.423, 6.462, 4.877], [8.513, 6.93, 5.877], [8.233, 9.475, 4.489], [5.821, 0.564, 10.114], [9.352, 6.963, 10.113], [0.458, 4.132, 2.843], [6.398, 6.704, 3.95], [2.468, 10.262, 2.174], [8.515, 0.845, 6.249], [6.918, 2.845, 6.023], [2.177, 1.225, 4.129], [6.385, 8.364, 9.576], [8.517, 3.912, 0.467], [8.798, 9.595, 10.196], [3.175, 1.445, 9.956], [8.271, 1.098, 8.978], [9.795, 9.846, 1.954], [0.528, 1.607, 1.035], [5.638, 7.838, 6.843], [10.051, 1.653, 3.439], [9.15, 6.375, 2.293], [4.633, 6.461, 9.925], [2.842, 8.208, 8.197], [0.302, 4.141, 0.194], [2.909, 9.292, 5.134], [0.253, 0.885, 9.232], [5.676, 9.703, 5.088], [1.771, 6.904, 0.047], [10.707, 5.825, 8.122], [3.638, 2.418, 1.844]], "Sn": [[9.897, 2.939, 1.82], [6.445, 0.789, 5.687], [9.845, 1.777, 7.816], [7.048, 3.969, 7.624], [10.144, 0.12, 0.176], [2.274, 8.534, 1.118], [4.577, 1.51, 8.539], [7.253, 10.117, 8.968], [4.543, 6.168, 3.292], [5.387, 7.971, 0.63], [9.701, 9.884, 5.957], [0.722, 4.733, 6.595], [6.963, 8.076, 5.28], [5.896, 6.727, 8.427]]}}, "run_times": ["r²SCAN response to a field in our DFT code, 4 runs (97 atoms): 27 to 28 s each on one H100."]}